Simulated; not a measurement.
{"formula": "Sr2RuGa6", "space_group": "P-3m1", "property": "Bader charges", "method": {"name": "r²SCAN, with Bader's analysis of the density", "program": "our DFT code", "known_error": "In our tests on over 100 crystals, our DFT code's and VASP's mean charges of an element differed by 0.01 e in the median, and by about 0.3 e at most, in perchlorates, where our DFT code's match a calculation with all the electrons."}, "notes": ["A Bader charge is not an oxidation state: in a salt it's usually smaller, and in an alloy it also counts how the atoms share the space.", "Our own script averages the atoms' charges, and gives any maximum of the density on a bond between two like atoms of a non-metal or metalloid to those atoms.", "Electrons between the atoms, as in an electride, count as an atom's unless the density has a maximum there."], "values": {"mean_charges_e": {"Sr": 1.31, "Ru": -0.91, "Ga": -0.29}, "mean_basin_volumes_Å3": {"Sr": 18.3, "Ru": 22.9, "Ga": 20.6}}, "structure": {"cell": {"a": 6.019, "c": 5.84}, "sites": [["Sr", "2d", "1/3", "2/3", 0.1586], ["Ru", "1a", 0, 0, 0], ["Ga", "6i", 0.1655, 0.8345, 0.6753]], "relaxed_in": "r²SCAN", "starting_structure": "a calculated one from the Alexandria database"}, "ground_state": {"method": "r²SCAN", "program": "our DFT code", "energy_above_hull_meV_per_atom": 147, "magnetic_order": "none"}, "run_times": {"this_property": ["Our DFT code, r²SCAN single point with Bader charges (9 atoms, 576 k-points): 31 s on 4 vCPUs (Intel Xeon)."]}}